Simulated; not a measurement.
{"property": "migration barrier, by several methods", "host": "ZnS", "host_structure": "zinc-blende", "defect": "interstitial Mg", "charge": 2, "unpaired_electrons": 0, "definition": "The highest point of the lowest path that was found on which the guest can travel without end in at least one direction, counted from the defect's lowest form (a form is a relaxed local minimum), at a fixed charge and spin. As for diffusion in equilibrium, the path needn't pass through that form, though a guest that starts there has to get out of it first. The guest may take a host atom's site while that atom stays beside it (within 3.3 Å for the lowest form, unless the path has a lower one, and about 4.7 Å on the way, or 0.3 Å more in the larger cell). It leaves out the energy to form the defect, and any trapping at others. That path is r²SCAN's, for travel in all three dimensions. Only this charge was tried. It needn't be the stable one at a given Fermi level.", "in_every_method": "The structures are r²SCAN's, in fixed supercells on the host's r²SCAN lattice, and the other methods' values are at those. A method shares the doubts of those that it builds on. There is no zero-point, thermal or spin–orbit term, and the two functionals have no added dispersion term. The values are for supercells with no spin polarisation, and a state with opposite moments on two parts of the defect can be lower. A charged cell has a uniform background, and no correction, which would nearly cancel in a barrier.", "check_against_measurements": "Only the two functionals were set against measurements of anything like this defect. The search can miss a lower form or path, which no later method would mend, and a measured barrier can include trapping or be along a harder direction.", "methods": [{"method": "r²SCAN", "program": "dft", "how": "Plane-wave PAW DFT, on the host's r²SCAN lattice, with the supercell fixed and all atoms free. Forms were relaxed from many starts and joined by climbing-image elastic bands, in r²SCAN at 420 eV, in 64 sites with 2×2×2 k-points. The search then went on from its low forms and hops in 216 sites with one mean-value k-point. In all it took 86 relaxations and 49 bands in r²SCAN. r²SCAN's barrier is from single points on the deciding structures, at 520 eV with 2×2×2 k-points. Those runs were made earlier, and aren't among the times below.", "known_error": "It missed 10 loosely measured barriers of interstitials, most in nitrides, by 0.43 eV on average (at worst 1.15 too low).", "barrier_eV": 0.91}, {"method": "HSE06", "program": "dft", "how": "r²SCAN's value, plus the change from r²SCAN to HSE06 in self-consistent single points, in 64 sites at 520 eV with 2×2×2 k-points.", "known_error": "With its own structures it did about as well as r²SCAN on those.", "barrier_eV": 0.95}, {"method": "RPA+ on r²SCAN's orbitals", "program": "dft", "how": "r²SCAN's value, plus the change from r²SCAN to exact exchange with random-phase correlation and a local short-range correction, evaluated once on r²SCAN's orbitals. That is for the whole cell of 64 sites at 500 eV, without the cores' correlation, at the one k-point (½, ½, 0).", "known_error": "It wasn't checked on this sort of defect, and was no nearer than r²SCAN to other guests' measured barriers. Another k-point moved its change by up to 0.24 eV in a test with a small gap, and by 0.03 or less in four others.", "barrier_eV": 0.96, "each_run_with_its_scf": ["15.3 minutes on 32 vCPUs, with 18 GiB", "14.4 minutes on 32 vCPUs, with 18 GiB"]}, {"method": "RPA+ on HSE06's orbitals", "program": "dft", "how": "HSE06's value, plus the change from HSE06 to exact exchange with random-phase correlation and a local short-range correction, evaluated once on HSE06's orbitals. That is for the whole cell of 64 sites at 500 eV, without the cores' correlation, at the one k-point (½, ½, 0).", "known_error": "It wasn't checked on this sort of defect, and was no nearer than r²SCAN to other guests' measured barriers. Other k-points moved its change by up to 0.05 eV in five hops in Si and Ge.", "barrier_eV": 0.97, "each_run_with_its_scf": ["17.4 minutes on 32 vCPUs, with 24 GiB", "19.6 minutes on 32 vCPUs, with 24 GiB"]}, {"method": "CCSD(T) embedded in RPA+", "program": "dft", "how": "The value in RPA+ on HSE06's orbitals, plus the change when coupled cluster with singles, doubles and perturbative triples replaces it for 40 electrons on and around 1 Mg and 4 S, in the same cell and at the same k-point. It keeps about 8 to 11 virtual natural orbitals for each occupied one, with an MP2 correction for more. The rest of the crystal stays in RPA+.", "known_error": "It wasn't checked on this sort of defect, and was no nearer than r²SCAN to other guests' measured barriers. A larger region or more virtual orbitals moved it by up to 0.03 eV in five simple closed-shell hops.", "barrier_eV": 0.94, "each_run_with_its_scf_and_rpa": ["36.8 minutes on 32 vCPUs, with 32 GiB", "38.6 minutes on 32 vCPUs, with 33 GiB"]}], "warnings_in_those_runs": {"correlation_precision": "With these settings, the correlated method runs partly below double precision."}, "structures": {"about": "r²SCAN's places in the smaller cell, in Å, of the atoms near the change, at the minimum and then at the saddle, where like atoms are paired by nearness. The saddle needn't lie beside the minimum, so the arrows needn't show a single hop, and an atom's periodic image may be nearer to the guest than the place that is shown. A star marks CCSD(T)'s region.", "unit_cell_ang": [[5.389, 0.0, 0.0], [0.0, 5.389, 0.0], [0.0, 0.0, 5.389]], "supercell_ang": [[0.0, -10.778, 0.0], [-10.778, 0.0, 0.0], [0.0, 0.0, -10.778]], "atoms": ["Mg* 0.00 0.00 0.00 → 0.68 0.66 0.65", "S* 1.36 1.36 -1.36 → 1.35 1.42 -1.43", "S* 1.36 -1.36 1.37 → 1.39 -1.42 1.38", "S* -1.37 1.36 1.36 → -1.41 1.37 1.40", "S* -1.36 -1.37 -1.36 → -1.31 -1.31 -1.31", "Zn 0.00 2.89 0.00 → 0.04 3.09 -0.27", "Zn 0.00 -0.01 2.89 → -0.27 0.06 3.08", "Zn 2.89 0.00 0.00 → 3.11 -0.32 0.11", "Zn 0.00 0.00 -2.88 → -0.03 0.01 -2.75", "Zn -2.89 0.00 0.01 → -2.75 -0.02 0.00", "Zn 0.00 -2.89 0.00 → -0.01 -2.76 -0.03"]}, "run_times": ["r²SCAN single point, in the DFT code, 2 runs (65 atoms): 21 to 22 s each on 16 vCPUs (AMD EPYC).", "HSE06 single point, in the DFT code, 2 runs (65 atoms): 104 to 117 s each on 16 vCPUs (AMD EPYC).", "RPA+ single point on r²SCAN's orbitals, in the DFT code, 2 runs (65 atoms): 867 to 921 s each on 32 vCPUs (AMD EPYC).", "RPA+ single point on HSE06's orbitals, in the DFT code, 2 runs (65 atoms): 1,044 to 1,175 s each on 32 vCPUs (AMD EPYC).", "CCSD(T) within RPA+ single point on HSE06's orbitals, in the DFT code, 2 runs (65 atoms): 2,211 to 2,317 s each on 32 vCPUs (AMD EPYC)."]}